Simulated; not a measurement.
{"formula": "K2S3", "space_group": "Cmc2_1", "property": "surface energy and band edges", "of": {"face": "(0 1 0)", "termination": "S, with 2 S at 0.45 Å beneath it as cut"}, "method": {"name": "r²SCAN+rVV10 on a slab, with HSE06 for the band edges that are marked so", "program": "dft", "known_error": "In our tests on ten faces, ionisation energies were on average 0.4 eV off in HSE06 and 0.8 in r²SCAN, and up to 1.1 and 1.7 too low (MgO), and seven faces' affinities 0.3 and 0.4 eV off on average, and up to 0.9 and 1.2; the surface energy is untested."}, "notes": ["The band edges are the crystal's own, and leave out the face's states in the gap.", "The cut breaks 22.6 K–S (3.17 to 3.92 Å) bonds per nm², for the two new faces together.", "The slab is bare and stoichiometric. A learned potential (PET-OMat) chose its cut and starting positions, from which r²SCAN+rVV10 relaxed it, with its middle held. A reconstruction may have been missed.", "The remaining notes are on the crystal's structure and ground state.", "The gap in r²SCAN+rVV10 is typically 20 to 30% too narrow, by our tests."], "caution": "The crystal's structure or ground state is in some doubt; see the notes after the results.", "values": {"surface_energy_J_per_m2": 0.41, "ionisation_energy_eV": 4.84, "electron_affinity_eV": 3.28, "ionisation_energy_hse06_eV": 5.3, "electron_affinity_hse06_eV": 2.94, "gap_at_face_eV": 1.04, "filled_surface_states_above_valence_top_eV": 0.52, "tensile_surface_stress_averaged_over_directions_N_per_m": 0.1, "outer_atoms_move_out_from_slab_middle_A": {"S": 0.02}}, "structure": {"cell": {"a": 7.263, "b": 9.904, "c": 7.325}, "sites": [["K", "4a", 0, 0.077, 0], ["K", "4a", 0, 0.395, 0.2266], ["S", "4a", 0, 0.2956, 0.6811], ["S", "8b", 0.2298, 0.341, 0.8424]], "relaxed_in": "r²SCAN+rVV10", "starting_structure": "a measured one from the Crystallography Open Database", "slab": {"atoms": 50, "thickness_A": 24.8, "surface_cell": {"a": 7.26, "b": 7.33, "gamma": 90.0}}}, "ground_state": {"method": "r²SCAN+rVV10", "program": "dft", "energy_above_hull_meV_per_atom": 0, "magnetic_order": "none"}, "notes_on_the_results": {"notes": ["Another cut of this face gives 0.4 J/m².", "The remaining notes are on the crystal's structure and ground state.", "Learned potentials relaxed some other structures of this formula and put them higher, and DFT didn't calculate them, so one may still be lower."]}, "run_times": {"this_property": ["The learned potential PET-OMat, first guess at the structure, which DFT may not use (10 atoms): 9 s on 4 vCPUs (AMD EPYC).", "The learned potential PET-OMat, screening and relaxations of candidate slabs, 5 runs (at most 128 atoms): from 48 s (1 face) to 5.2 min (13 faces) on 16 vCPUs (AMD EPYC), summing to 11 min.", "r²SCAN+rVV10 single point, 12 runs: from 9 s (40 atoms, 12 k-points, cell with vacuum) to 4.3 min (60 atoms, 36 k-points, cell with vacuum) on 16 vCPUs, summing to 13 min.", "r²SCAN+rVV10 single point, 10 runs: from 15 s (10 atoms, 72 k-points) to 59 s (30 atoms, 9 k-points, cell with vacuum) on 4 vCPUs (Intel Xeon), summing to 5.1 min.", "r²SCAN+rVV10 relaxation in a fixed cell, 6 runs (9 k-points, cell with vacuum): from 11 s (30 atoms, 6 steps) to 41 s (30 atoms, 5 steps) on 16 vCPUs, summing to 2.5 min.", "r²SCAN+rVV10 single point with band energies, 3 runs (bands at 16 k-points, cell with vacuum): from 63 s (50 atoms, 9 k-points) to 82 s (40 atoms, 12 k-points) on 16 vCPUs (Intel Xeon), summing to 3.7 min.", "r²SCAN+rVV10 single point with band energies, 2 runs (10 atoms, bands at 1 k-point): 10 s (48 k-points) and 15 s (32 k-points) on 4 vCPUs (Intel Xeon).", "HSE06 single point with band energies (10 atoms, 48 k-points, bands at 2 k-points): 23 s on 16 vCPUs (Intel Xeon).", "HSE06 single point, 3 runs (30 atoms, 4 k-points, cell with vacuum): 16 to 31 s each on 16 vCPUs, summing to 78 s.", "Together these used 9.0 vCPU-hours.", "These runs were for 7 cuts of its faces together."]}}